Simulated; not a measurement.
{"formula": "MgMn2Se3", "space_group": "Immm", "property": "band gap and magnetic moments under pressure", "method": {"name": "r²SCAN, from cells of slightly less and more volume with the shape and atoms relaxed, at 0 K", "program": "dft", "known_error": "In our tests of r²SCAN on nine mostly stiff crystals without moments, the gap's dE/d ln V was on average 1.0 eV from the measured one and its dE/dP 7 meV per GPa, though a soft crystal's error per GPa can be many times that, and those tests say nothing of a magnet's slopes."}, "notes": ["The remaining notes are on the crystal's structure and ground state.", "A non-collinear magnetic order, of which none was calculated, may be lower.", "r²SCAN can choose the wrong magnetic order, or give one to a crystal that really has none."], "caution": "The crystal's structure or ground state is in some doubt; see the notes after the results.", "values": {"gap_slope_with_pressure_meV_per_GPa": -42.4, "gap_slope_with_log_volume_eV": 2.99, "least_direct_gap_slope_with_log_volume_eV": 3.47, "log_moment_slope_with_log_volume": 0.16, "hydrostatic_bulk_modulus_GPa": 70.4}, "structure": {"cell": {"a": 3.851, "b": 5.444, "c": 11.544}, "sites": [["Mg", "2a", 0, 0, 0], ["Mn", "4i", 0, 0, 0.3334], ["Se", "2d", 0.5, 0, 0.5], ["Se", "4j", 0.5, 0, 0.1676]], "relaxed_in": "r²SCAN", "starting_structure": "a calculated one from the Alexandria database"}, "ground_state": {"method": "r²SCAN", "program": "dft", "energy_above_hull_meV_per_atom": 36, "band_gap_eV": 1.69, "magnetic_order": "antiferromagnetic"}, "notes_on_the_results": {"notes": ["With 2% less and more volume (steps of 0.02 in ln V), and the shape and atoms relaxed, in the same magnetic order, the pressure changes by +1.47 and −1.35 GPa, which is a bulk modulus of 70.4 GPa. Each 1% of volume changes a by 0.33%, b by 0.34% and c by 0.33%.", "The r²SCAN gap changes by −64 meV when squeezed and by +55 meV when stretched, so dE/d ln V is 2.99 eV and dE/dP is −42.4 meV per GPa.", "The least direct gap changes by −71 meV when squeezed and by +68 meV when stretched, so its dE/d ln V is 3.47 eV and its dE/dP is −49.3 meV per GPa.", "The integral of the spin density's size, which is 1.57 μB per atom, changes by −0.33% when squeezed and by +0.32% when stretched, so d ln m/d ln V is 0.16.", "The remaining notes are on the crystal's structure and ground state.", "In its magnetic order, a distortion shifts atoms by up to 0.02 Å, which is averaged out in the structure that is given.", "Without a U, the gap in r²SCAN of a compound with moments on an open d shell can be several times too narrow."]}, "run_times": {"this_property": ["r²SCAN relaxation in a fixed cell, 7 runs (12 atoms, 180 k-points, spin-polarised): from 15 s to 23 s (both of those: 2 steps) on 16 vCPUs (AMD EPYC), summing to 2.1 min.", "r²SCAN single point with band energies, 3 runs (12 atoms, 180 k-points, spin-polarised): from 15 s to 16 s (both of those: bands at 53 k-points) on 16 vCPUs (AMD EPYC), summing to 47 s.", "Together these used 47 vCPU-minutes."]}}